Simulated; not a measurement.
{"series": "Ions by the loss of F from SFₙBr, in the gas", "what_changes": "the number of F ligands, n", "about": "These values are gathered from the members' own records, and the series may have further members that aren't given here. A pair of members is compared in the methods that have both. The methods disagree on it if two put it in opposite orders, each by more than any stated margin, and it's otherwise too close to tell if one is within that margin. Signs are counted likewise. A percentage is null where the mean size is within the margin. Agreement between methods doesn't show that they're right.", "quantities": [{"quantity": "the threshold at 0 K of dissociative attachment, with the electron on what is lost, in eV"}, {"quantity": "the threshold at 0 K of dissociative ionisation, in eV", "methods_and_checks": ["A threshold is the least energy that an electron has to bring for the parts at rest, with no barrier or resonance calculated, and a negative one means that the step gives out energy. Single points in PySCF, in a triple-zeta basis with diffuse functions (quadruple zeta for CCSD(T)), on ωB97X-D3(BJ) structures, with a shared spin–orbit shift and, unless the value is vertical, zero-point energy. A member may never have been made. Each ion has the lowest form that any start reached. Other isomers weren't searched for, and may lie lower. The check that follows covers only the members that are marked as within it. On 16 measured thresholds of dissociative ionisation (of halomethanes, three hydrides and three carbonyls), ωB97M-V is off by a mean of 0.25 eV (2.1%), which passes the limit of 3% that was set beforehand, as do its trends."], "members": [{"member": "e⁻ + SFBr → SBr⁺ + F + 2 e⁻", "ωB97M-V": 12.89, "PBE0-D3(BJ)": 12.66, "r²SCAN-D4": 12.65, "B2GP-PLYP-D3(BJ)": 12.62, "CCSD(T)": 12.77}, {"member": "e⁻ + SF2Br → SFBr⁺ + F + 2 e⁻", "ωB97M-V": 11.55, "PBE0-D3(BJ)": 11.56, "r²SCAN-D4": 11.73, "B2GP-PLYP-D3(BJ)": 11.47, "CCSD(T)": 11.49}, {"member": "e⁻ + SF3Br → SF2Br⁺ + F + 2 e⁻", "ωB97M-V": 11.73, "PBE0-D3(BJ)": 11.7, "r²SCAN-D4": 11.85, "B2GP-PLYP-D3(BJ)": 11.65, "CCSD(T)": 11.69}, {"member": "e⁻ + SF4Br → SF3Br⁺ + F + 2 e⁻", "note": "One start of SF4Br rearranged or fell apart, and ended 0.6 eV lower in the search's def2-SVP. The values are for the intact form.", "PBE0-D3(BJ)": 11.34, "r²SCAN-D4": 11.66, "B2GP-PLYP-D3(BJ)": 11.09, "CCSD(T)": 11.07}, {"member": "e⁻ + SF5Br → SF4Br⁺ (as loosely held pieces) + F + 2 e⁻", "note": "SF4Br⁺ has 1 stretched or broken S–F bond (2.43 Å), 1 stretched or broken S–Br bond (3.92 Å) and 1 new F–Br contact at a bonding distance (1.79 Å). Without the long bonds, its pieces are SF3 (Hirshfeld charge +0.87) and FBr (Hirshfeld charge +0.13). So this value isn't comparable with an intact ion's.", "ωB97M-V": 12.71, "PBE0-D3(BJ)": 12.91, "r²SCAN-D4": 13.16, "B2GP-PLYP-D3(BJ)": 12.7, "CCSD(T)": 12.78}]}, {"quantity": "the threshold at 0 K of dissociative attachment, with the electron on what remains, in eV"}]}